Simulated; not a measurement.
{"formula": "KNaBa2(BO3)2", "space_group": "C2/m", "property": "electric field gradients and quadrupole couplings", "method": {"name": "r²SCAN", "program": "dft", "known_error": "In our tests on 74 crystals, 83 quadrupole couplings of various elements lay typically 10% from the measured ones, and within 25% four times in five, though small ones can be far off."}, "notes": ["The gradients are for atoms at rest. Vzz is the tensor's principal value of largest size. A coupling is the size of eQVzz/h, for the isotope's tabulated quadrupole moment Q (Stone, IAEA, INDC(NDS)-0833, 2021). A site's number counts its element's sites in the structure's order.", "The remaining notes are on the crystal's structure and ground state.", "The gap in r²SCAN is typically 20 to 30% too narrow, by our tests."], "values": {"sites": {"K": {"Vzz_1e21_V_per_m2": -2.96, "asymmetry": 0.2, "isotope": "39K", "quadrupole_coupling_size_MHz": 4.31, "highest_NQR_line_MHz": 2.17}, "Na": {"Vzz_1e21_V_per_m2": 1.87, "asymmetry": 0.15, "isotope": "23Na", "quadrupole_coupling_size_MHz": 4.71, "highest_NQR_line_MHz": 2.36}, "Ba": {"Vzz_1e21_V_per_m2": 7.81, "asymmetry": 0.18, "isotope": "137Ba", "quadrupole_coupling_size_MHz": 44.6, "highest_NQR_line_MHz": 22.4}, "B": {"Vzz_1e21_V_per_m2": 2.62, "asymmetry": 0.05, "Vzz_axis": "at 89° to its shortest bond (to O)", "isotope": "11B", "quadrupole_coupling_size_MHz": 2.57, "highest_NQR_line_MHz": 1.29}, "O1": {"Vzz_1e21_V_per_m2": -5.62, "asymmetry": 0.45, "isotope": "17O", "quadrupole_coupling_size_MHz": 3.48, "highest_NQR_line_MHz": 1.01}, "O2": {"Vzz_1e21_V_per_m2": -6.1, "asymmetry": 0.47, "isotope": "17O", "quadrupole_coupling_size_MHz": 3.77, "highest_NQR_line_MHz": 1.09}}}, "structure": {"cell": {"a": 9.714, "b": 5.589, "c": 6.526, "beta": 100.76}, "sites": [["K", "2a", 0, 0, 0], ["Na", "2c", 0, 0, 0.5], ["Ba", "4i", 0.3296, 0, 0.2683], ["B", "4i", 0.3384, 0, 0.7338], ["O", "4i", 0.222, 0, 0.8279], ["O", "8j", 0.1032, 0.2877, 0.3187]], "relaxed_in": "r²SCAN", "starting_structure": "a calculated one from the Open Quantum Materials Database"}, "ground_state": {"method": "r²SCAN", "program": "dft", "energy_above_hull_meV_per_atom": 0, "magnetic_order": "none"}, "notes_on_the_results": {"notes": ["By Löwdin's projections, B's p orbital along the axis of Vzz holds 0.59 electrons, and the two across it 0.65 each on average. These counts move charge from anions to cations, so they compare only between sites with like neighbours, and to about 0.03 electron. In our tests an imbalance of under 0.2 electron followed the gradient poorly."]}, "run_times": {"this_property": ["r²SCAN single point with electric field gradients (12 atoms, 245 k-points): 20 s on 4 vCPUs (Intel Xeon).", "r²SCAN single point (12 atoms, 245 k-points): 26 s on 4 vCPUs (Intel Xeon).", "Together these used 3.1 vCPU-minutes."]}}